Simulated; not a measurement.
{"formula": "C16H14Cl3N3O", "space_group": "P-1", "property": "electric field gradients and quadrupole couplings", "method": {"name": "r²SCAN+rVV10", "program": "dft", "known_error": "In our tests on 74 crystals, 83 quadrupole couplings of various elements lay typically 10% from the measured ones, and within 25% four times in five, though small ones can be far off."}, "notes": ["The gradients are for atoms at rest. Vzz is the tensor's principal value of largest size. A coupling is the size of eQVzz/h, for the isotope's tabulated quadrupole moment Q (Stone, IAEA, INDC(NDS)-0833, 2021). A site's number counts its element's sites in the structure's order.", "Our tests had no ²H, and no ¹⁴N in a molecule. Where water or a CH₃, NH₃ or NH₄ group turns, a measured coupling is an average, and can be far smaller.", "The remaining notes are on the crystal's structure and ground state.", "In a crystal of molecules, the gap in r²SCAN+rVV10 was typically 35 to 45% narrower than by G₀W₀ in our tests."], "caution": "Some of these results are doubtful; see the notes after them.", "structure": {"cell": {"a": 7.569, "b": 9.478, "c": 10.832, "alpha": 89.54, "beta": 87.98, "gamma": 90.09}, "sites": [["C", "2i", 0.0316, 0.2609, 0.0746], ["C", "2i", 0.0177, 0.5547, 0.2989], ["C", "2i", 0.0407, 0.7967, 0.5408], ["C", "2i", 0.0337, 0.3164, 0.3942], ["C", "2i", 0.0548, 0.0957, 0.7838], ["C", "2i", 0.0407, 0.0186, 0.1563], ["C", "2i", 0.0649, 0.5639, 0.6368], ["C", "2i", 0.0512, 0.8537, 0.8639], ["C", "2i", 0.2045, 0.2491, 0.0333], ["C", "2i", 0.2177, 0.7896, 0.5045], ["C", "2i", 0.2313, 0.0745, 0.7442], ["C", "2i", 0.2189, 0.0107, 0.1136], ["C", "2i", 0.2441, 0.5622, 0.5984], ["C", "2i", 0.2983, 0.1237, 0.0532], ["C", "2i", 0.3099, 0.9468, 0.766], ["C", "2i", 0.3205, 0.6725, 0.5314], ["H", "2i", 0.0401, 0.1137, 0.4823], ["H", "2i", 0.044, 0.6435, 0.9392], ["H", "2i", 0.1537, 0.7604, 0.2046], ["H", "2i", 0.1543, 0.5446, 0.2648], ["H", "2i", 0.2689, 0.3358, 0.9837], ["H", "2i", 0.3071, 0.1594, 0.7014], ["H", "2i", 0.288, 0.7457, 0.8416], ["H", "2i", 0.2944, 0.9149, 0.1279], ["H", "2i", 0.3223, 0.4712, 0.6232], ["H", "2i", 0.3903, 0.6112, 0.9845], ["H", "2i", 0.4344, 0.1172, 0.019], ["H", "2i", 0.4464, 0.9263, 0.7387], ["H", "2i", 0.4577, 0.6692, 0.5002], ["H", "2i", 0.4352, 0.52, 0.8663], ["O", "2i", 0.3593, 0.5957, 0.8986], ["N", "2i", 0.0238, 0.7782, 0.2318], ["N", "2i", 0.0679, 0.3287, 0.7123], ["N", "2i", 0.224, 0.841, 0.8239], ["Cl", "2i", 0.2574, 0.3068, 0.3547], ["Cl", "2i", 0.3116, 0.9314, 0.4248], ["Cl", "2i", 0.4242, 0.6715, 0.1728]], "relaxed_in": "r²SCAN+rVV10", "starting_structure": "a measured one from the Crystallography Open Database"}, "values": {"sites": {"C1": {"Vzz_1e21_V_per_m2": 2.47, "asymmetry": 0.47}, "C2": {"Vzz_1e21_V_per_m2": 2.67, "asymmetry": 0.52}, "C3": {"Vzz_1e21_V_per_m2": 2.01, "asymmetry": 0.22}, "C4": {"Vzz_1e21_V_per_m2": -3.39, "asymmetry": 0.7}, "C5": {"Vzz_1e21_V_per_m2": -2.97, "asymmetry": 0.93}, "C6": {"Vzz_1e21_V_per_m2": 1.67, "asymmetry": 0.59}, "C7": {"Vzz_1e21_V_per_m2": 2.01, "asymmetry": 0.24}, "C8": {"Vzz_1e21_V_per_m2": -2.79, "asymmetry": 0.46}, "C9": {"Vzz_1e21_V_per_m2": 3.72, "asymmetry": 0.09}, "C10": {"Vzz_1e21_V_per_m2": -3.49, "asymmetry": 0.65}, "C11": {"Vzz_1e21_V_per_m2": 1.8, "asymmetry": 0.7}, "C12": {"Vzz_1e21_V_per_m2": 2.99, "asymmetry": 0.33}, "C13": {"Vzz_1e21_V_per_m2": 3.15, "asymmetry": 0.19}, "C14": {"Vzz_1e21_V_per_m2": 3.02, "asymmetry": 0.09}, "C15": {"Vzz_1e21_V_per_m2": -3.08, "asymmetry": 0.94}, "C16": {"Vzz_1e21_V_per_m2": 2.51, "asymmetry": 0.31}, "H1": {"Vzz_1e21_V_per_m2": 2.87, "asymmetry": 0.08, "isotope": "2H", "quadrupole_coupling_size_MHz": 0.199, "highest_NQR_line_MHz": 0.153}, "H2": {"Vzz_1e21_V_per_m2": 2.8, "asymmetry": 0.07, "isotope": "2H", "quadrupole_coupling_size_MHz": 0.193, "highest_NQR_line_MHz": 0.149}, "H3": {"Vzz_1e21_V_per_m2": 2.79, "asymmetry": 0.24, "isotope": "2H", "quadrupole_coupling_size_MHz": 0.193, "highest_NQR_line_MHz": 0.156}, "H4": {"Vzz_1e21_V_per_m2": 2.54, "asymmetry": 0.1, "isotope": "2H", "quadrupole_coupling_size_MHz": 0.175, "highest_NQR_line_MHz": 0.136}, "H5": {"Vzz_1e21_V_per_m2": 2.81, "asymmetry": 0.04, "isotope": "2H", "quadrupole_coupling_size_MHz": 0.194, "highest_NQR_line_MHz": 0.148}, "H6": {"Vzz_1e21_V_per_m2": 2.88, "asymmetry": 0.08, "isotope": "2H", "quadrupole_coupling_size_MHz": 0.199, "highest_NQR_line_MHz": 0.153}, "H7": {"Vzz_1e21_V_per_m2": 2.18, "asymmetry": 0.21, "isotope": "2H", "quadrupole_coupling_size_MHz": 0.15, "highest_NQR_line_MHz": 0.121}, "H8": {"Vzz_1e21_V_per_m2": 2.68, "asymmetry": 0.1, "isotope": "2H", "quadrupole_coupling_size_MHz": 0.185, "highest_NQR_line_MHz": 0.143}, "H9": {"Vzz_1e21_V_per_m2": 2.81, "asymmetry": 0.05, "isotope": "2H", "quadrupole_coupling_size_MHz": 0.194, "highest_NQR_line_MHz": 0.148}, "H10": {"Vzz_1e21_V_per_m2": 3.51, "asymmetry": 0.14, "isotope": "2H", "quadrupole_coupling_size_MHz": 0.243, "highest_NQR_line_MHz": 0.19}, "H11": {"Vzz_1e21_V_per_m2": 2.87, "asymmetry": 0.05, "isotope": "2H", "quadrupole_coupling_size_MHz": 0.199, "highest_NQR_line_MHz": 0.151}, "H12": {"Vzz_1e21_V_per_m2": 2.82, "asymmetry": 0.08, "isotope": "2H", "quadrupole_coupling_size_MHz": 0.195, "highest_NQR_line_MHz": 0.15}, "H13": {"Vzz_1e21_V_per_m2": 2.89, "asymmetry": 0.07, "isotope": "2H", "quadrupole_coupling_size_MHz": 0.2, "highest_NQR_line_MHz": 0.153}, "H14": {"Vzz_1e21_V_per_m2": 3.58, "asymmetry": 0.13, "isotope": "2H", "quadrupole_coupling_size_MHz": 0.247, "highest_NQR_line_MHz": 0.194}, "O": {"Vzz_1e21_V_per_m2": -13.7, "asymmetry": 0.79, "isotope": "17O", "quadrupole_coupling_size_MHz": 8.5, "highest_NQR_line_MHz": 2.33}, "N1": {"Vzz_1e21_V_per_m2": -7.86, "asymmetry": 0.67, "isotope": "14N", "quadrupole_coupling_size_MHz": 3.88, "highest_NQR_line_MHz": 3.56}, "N2": {"Vzz_1e21_V_per_m2": -11.1, "asymmetry": 0.32, "isotope": "14N", "quadrupole_coupling_size_MHz": 5.5, "highest_NQR_line_MHz": 4.57}, "N3": {"Vzz_1e21_V_per_m2": 3.42, "asymmetry": 0.85, "isotope": "14N", "quadrupole_coupling_size_MHz": 1.69, "highest_NQR_line_MHz": 1.63}, "Cl1": {"Vzz_1e21_V_per_m2": 35.5, "asymmetry": 0.14, "Vzz_axis": "towards a neighbouring C", "isotope": "35Cl", "quadrupole_coupling_size_MHz": 70.2, "highest_NQR_line_MHz": 35.2}, "Cl2": {"Vzz_1e21_V_per_m2": 35.0, "asymmetry": 0.12, "Vzz_axis": "towards a neighbouring C", "isotope": "35Cl", "quadrupole_coupling_size_MHz": 69.1, "highest_NQR_line_MHz": 34.7}, "Cl3": {"Vzz_1e21_V_per_m2": -3.13, "asymmetry": 0.68, "Vzz_axis": "at 83° to the line to its nearest atom, an H", "isotope": "35Cl", "quadrupole_coupling_size_MHz": 6.18, "highest_NQR_line_MHz": 3.32}}}, "ground_state": {"method": "r²SCAN+rVV10", "program": "dft", "energy_above_hull_meV_per_atom": 288, "magnetic_order": "none"}, "notes_on_the_results": {"notes": ["By Löwdin's projections, Cl1's p orbital along the axis of Vzz holds 1.27 electrons, and the two across it 1.93 each on average; Cl2's p orbital along the axis of Vzz holds 1.27 electrons, and the two across it 1.93 each on average; Cl3's p orbital along the axis of Vzz holds 1.93 electrons, and the two across it 1.87 each on average. These counts move charge from anions to cations, so they compare only between sites with like neighbours, and to about 0.03 electron. In our tests such counts followed large changes of a gradient, but not always those of about 10%.", "Where the asymmetry is near 1, Vzz's sign and axis say little."]}, "run_times": {"this_property": ["r²SCAN+rVV10 single point with electric field gradients (74 atoms, 48 k-points): 38 s on 16 vCPUs (Intel Xeon).", "r²SCAN+rVV10 single point (74 atoms, 48 k-points): 81 s on 16 vCPUs (Intel Xeon).", "Together these used 32 vCPU-minutes."]}}